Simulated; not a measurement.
{"formula": "Al2O3", "space_group": "R-3c", "property": "lattice thermal conductivity", "of": {"temperature_K": 600}, "method": {"name": "the phonons' Boltzmann equation with three-phonon, four-phonon and isotope scattering, and wave-like tunnelling between branches, on forces from r²SCAN", "program": "The DFT code, phono3py 4.13 and FourPhonon 1.3, with our own scripts for the force constants", "known_error": "In our test of r²SCAN near 300 K on 44 crystals that are bonded in three dimensions, it lay typically 13% above single crystals' measured values and 50% above polycrystals', and one in ten was off by a factor of 2."}, "notes": ["The conductivity is a mean over directions, for the perfect lattice as it is at 0 K, whether or not that survives to this temperature.", "The force constants were fitted to the forces in 96 randomly displaced supercells, with Born charges found by perturbation theory with r²SCAN.", "The strongest bonds set the cubic forces' share, which says little of a loosely held atom.", "The carriers' medians are weighted by the heat that each mode carries, and that of the free path needn't be the product of the other two. These medians follow whichever modes still carry the heat, so more scattering can raise them.", "Branches are counted from the lowest at each wavevector.", "The phonons' mesh has 1,089 wavevectors, and a listed mode's share of the heat is that of all its equivalent wavevectors together. The modes nearest Γ also stand for the longer waves that the mesh misses, so their shares, and those of the lowest frequencies, depend on the mesh.", "Tunnelling between branches is in the conductivity, and is left out of the shares of the heat and of the medians. Tunnelling isn't calculated again for any figure in grains, with one isotope or without four-phonon scattering.", "The grains' walls are taken to scatter every phonon.", "Wavevectors q are in the reciprocal axes of the conventional cell.", "The remaining notes are on the crystal's structure and ground state.", "The gap in r²SCAN is typically 20 to 30% too narrow, by our tests."], "structure": {"cell": {"a": 4.759, "c": 12.995}, "sites": [["Al", "12c", 0, 0, 0.1481], ["O", "18e", 0.3064, 0, 0.25]], "relaxed_in": "r²SCAN", "starting_structure": "a measured one from the Crystallography Open Database"}, "values": {"conductivity_W_per_m_K": 16, "conductivity_by_axis_W_per_m_K": {"a": 15, "b": 15, "c": 16}, "isotopically_pure_conductivity_W_per_m_K": 16, "conductivity_in_100_nm_grains_W_per_m_K": 12, "lattice_thermal_diffusivity_mm2_per_s": 3.6, "isochoric_heat_capacity_MJ_per_m3_K": 4.29, "heat_carriers": {"median_free_path_nm": 15, "median_speed_km_per_s": 5.9, "median_lifetime_ps": 2.3, "percent_of_heat_capacity_that_carries_half_the_heat": 1.5}, "frequency_below_which_heat_is_carried_cm-1": {"50%": 187, "90%": 468}, "percent_of_heat_by_frequency_cm-1": {"0 to 100": 26, "100 to 200": 28, "200 to 300": 20, "300 to 400": 9, "400 to 500": 10, "500 to 600": 5, "over 600": 3}, "percent_of_heat_by_branch": {"1": 14, "2": 30, "3": 26, "4": 4, "5": 2, "6": 2, "7 to 30": 21}, "modes_that_carry_the_most_heat": [{"branch": 3, "at": "q = (1/11, 0, 0)", "equivalent_wavevectors": 6, "frequency_cm-1": 82, "speed_km_per_s": 11, "lifetime_ps": 14, "percent_of_heat": 5.2}, {"branch": 2, "at": "q = (1/11, 0, 1/3)", "equivalent_wavevectors": 6, "frequency_cm-1": 78, "speed_km_per_s": 6.8, "lifetime_ps": 28, "percent_of_heat": 3.9}, {"branch": 3, "at": "q = (0, 0, 1/3)", "equivalent_wavevectors": 2, "frequency_cm-1": 95, "speed_km_per_s": 11, "lifetime_ps": 22, "percent_of_heat": 3.6}, {"branch": 2, "at": "q = (1/11, 0, 0)", "equivalent_wavevectors": 6, "frequency_cm-1": 48, "speed_km_per_s": 6.5, "lifetime_ps": 23, "percent_of_heat": 3.0}, {"branch": 2, "at": "q = (0, 1/11, 1/3)", "equivalent_wavevectors": 6, "frequency_cm-1": 76, "speed_km_per_s": 6.7, "lifetime_ps": 17, "percent_of_heat": 2.3}, {"branch": 2, "at": "q = (1/11, 1/11, 1/3)", "equivalent_wavevectors": 12, "frequency_cm-1": 102, "speed_km_per_s": 6.4, "lifetime_ps": 9.0, "percent_of_heat": 1.8}, {"branch": 1, "at": "q = (1/11, 0, 0)", "equivalent_wavevectors": 6, "frequency_cm-1": 45, "speed_km_per_s": 6.2, "lifetime_ps": 15, "percent_of_heat": 1.6}, {"branch": 3, "at": "q = (1/11, 0, 1/3)", "equivalent_wavevectors": 6, "frequency_cm-1": 122, "speed_km_per_s": 10, "lifetime_ps": 4.8, "percent_of_heat": 1.6}], "heat_capacity_weighted_anharmonic_linewidth_percent_of_frequency": 1.8, "cubic_forces_at_classical_thermal_displacements_percent_of_harmonic": 14, "four_phonon_percent_of_heat_carrying_phonons_scattering": 7, "tunnelling_percent_of_conductivity": 7}, "measured": ["The measured thermal conductivity of the lattice is 35.7 W/(m K), along c, at room temperature, by frequency-domain thermoreflectance, on a single crystal (Tang and Dames, arXiv:2007.12984, 2020).", "The measured thermal conductivity of the lattice is 36.3 W/(m K), in the basal plane, at room temperature, by beam-offset frequency-domain thermoreflectance, on a single crystal (Tang and Dames, arXiv:2007.12984, 2020).", "Defects scatter too, so a real sample's value tends to lie below a perfect crystal's."], "ground_state": {"method": "r²SCAN", "program": "dft", "energy_above_hull_meV_per_atom": 0, "magnetic_order": "none"}, "notes_on_the_results": {"notes": ["The conductivity would be 8% higher without four-phonon scattering, and unchanged in the relaxation-time approximation.", "Our own correction for the longest sound waves, which phono3py's mesh samples poorly, gives 10% of the conductivity.", "A separate calculation of its harmonic spectrum, by frozen waves, found no imaginary mode at its own wavevectors."]}, "run_times": {"this_property": ["Drawing of randomly displaced supercells: 2 s on 4 vCPUs (AMD EPYC).", "r²SCAN single point, 98 runs: from 9 s (30 atoms, 12 k-points) to 40 s (50 atoms, 12 k-points) on 4 vCPUs, summing to 32 min.", "r²SCAN single point, 2 runs (50 atoms, 16 k-points): 9 to 11 s each on 16 vCPUs (AMD EPYC).", "r²SCAN DFPT permittivity and Born charges with their ground state (10 atoms, 100 k-points, 144-point k-mesh for the field's response in a reduced basis): 3.5 min on 4 vCPUs (Intel Xeon).", "phono3py and FourPhonon, phonon Boltzmann transport with three-phonon scattering and randomly sampled four-phonon processes, after a fit of force constants to given forces (10 atoms, 1,089 three-phonon q-points): 3.8 min on 16 vCPUs (AMD EPYC).", "Together these used 3.5 vCPU-hours."]}}